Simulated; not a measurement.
{"formula": "CsCdAs", "space_group": "P4/nmm", "property": "effective masses", "method": {"name": "r²SCAN+rVV10 without spin–orbit coupling or phonons, as the bare bands' conductivity masses, averaged over each edge's carriers at 300 K", "program": "The DFT code and BoltzTraP2 26.3.1", "known_error": "In our tests against HSE06 with spin–orbit coupling, r²SCAN's mean masses were 8% off for the electrons of 12 semiconductors and 13% off for the holes of nine, which were mostly too light."}, "notes": ["A carrier's mass is the harmonic mean over directions.", "The distance to the next band is the least at one k-point, among the states within 0.1 eV of the edge.", "Spin–orbit coupling splits a degenerate valence top, and can make the holes' density-of-states mass lighter."], "caution": "The crystal's structure or ground state is in some doubt; see the notes after the results.", "structure": {"origin_choice": 2, "cell": {"a": 4.637, "c": 8.607}, "sites": [["Cs", "2c", 0.25, 0.25, 0.3548], ["Cd", "2a", 0.75, 0.25, 0], ["As", "2c", 0.25, 0.25, 0.8168]], "relaxed_in": "r²SCAN+rVV10", "starting_structure": "a calculated one, made by putting other elements into a structure from the Materials Project or the Crystallography Open Database and relaxing it with the learned potential PET-OMat"}, "values": {"electron_mass_mₑ": 0.25, "electron_masses_by_direction_mₑ": {"in the ab plane": 0.18, "along c": 1.3}, "electron_density_of_states_mass_mₑ": 0.34, "effective_density_of_conduction_states_at_300_K_per_cm3": 5e+18, "conduction_bottom_at": "Γ", "distance_to_the_next_conduction_band_eV": 0.45, "hole_mass_mₑ": 0.49, "hole_masses_by_direction_mₑ": {"in the ab plane": 0.34, "along c": 3.6}, "hole_density_of_states_mass_mₑ": 1.5, "effective_density_of_valence_states_at_300_K_per_cm3": 4.4e+19, "valence_top_at": "Z", "distance_to_the_next_valence_band_eV": 0.0}, "ground_state": {"method": "r²SCAN+rVV10", "program": "dft", "energy_above_hull_meV_per_atom": 0, "magnetic_order": "none"}, "notes_on_the_results": {"notes": ["Two bands meet at the valence top, to within 5 meV.", "The remaining notes are on the crystal's structure and ground state.", "The crystal's strongest bonds, judged by their lengths, formed layers before its relaxation, and now form a three-dimensional network.", "In r²SCAN+rVV10, a gap as narrow as this crystal's is often half the real one, or less."]}, "run_times": {"this_property": ["r²SCAN+rVV10 single point with band energies, 3 runs (6 atoms, 128 k-points): from 6 s (bands at 1 k-point) to 20 s (bands at 83 k-points) on 4 vCPUs (Intel Xeon), summing to 36 s.", "r²SCAN+rVV10 single point with band energies, 4 runs (6 atoms, 128 k-points): from 5 s (bands at 208 k-points) to 8 s (bands at 320 k-points) on 16 vCPUs (Intel Xeon), summing to 28 s.", "BoltzTraP2, band interpolation and Boltzmann transport (6 atoms, 4 bands, 552 irreducible k-points): 13 s on 4 vCPUs (AMD EPYC).", "Together these used 11 vCPU-minutes."]}}